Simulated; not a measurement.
{"formula": "Y7RuI12", "space_group": "R-3", "property": "band gap", "method": {"name": "HSE06, without phonons or spin–orbit coupling", "program": "dft", "known_error": "We have no test on such magnets, and in our tests on 44 magnetic insulators of 3d metals HSE06 missed the measured gap by 0.7 eV on average."}, "notes": ["The least direct gap is taken within one spin.", "In our tests on eight semiconductors of Ru or Ir, HSE06's gaps were 0.3 eV wider than measured on average, and r²SCAN's were the nearer in six.", "Spin–orbit coupling, which is left out, may narrow or close this gap.", "In our tests on 207 iodides, it took 0.2 eV off the gap in the median, and up to 0.5.", "HSE06's band edges were sought on its k-mesh, at points where the ground state's bands lie at or near their edges, and where its own levels pointed to a narrower gap. So a place that symmetry doesn't fix is usually taken from those bands, and is only rough.", "HSE06 with spin–orbit coupling isn't set up here for magnets.", "An atomic sphere holds only a third to three quarters of a 4d or 5d ion's spin.", "Coordinates of k are in the reciprocal axes of the conventional cell.", "The remaining notes are on the crystal's structure and ground state.", "Without a U, r²SCAN+rVV10 can turn an insulating oxide or halide with moments into a metal.", "r²SCAN+rVV10 can give a metal moments that are too large, or that the real one lacks, and can choose the wrong order."], "caution": "The crystal's structure or ground state is in some doubt; see the notes after the results.", "values": {"band_gap_eV": 0.29, "gap_type": "indirect, but nearly direct", "valence_top_at": "near k = (0.43, −0.1, 0.1)", "conduction_bottom_at": "Γ", "least_direct_gap_eV": 0.3, "least_direct_gap_at": "Γ", "band_gap_with_spin_orbit_eV": null, "sizes_of_the_largest_moments_within_atomic_spheres_μB": {"Ru": 0.11}}, "structure": {"cell": {"a": 15.468, "c": 10.7}, "sites": [["Y", "3a", 0, 0, 0], ["Y", "18f", 0.0449, 0.1608, 0.3613], ["Ru", "3b", 0, 0, 0.5], ["I", "18f", 0.0152, 0.5867, 0.1614], ["I", "18f", 0.0506, 0.1803, 0.8381]], "relaxed_in": "r²SCAN+rVV10", "starting_structure": "a calculated one from the Materials Cloud three-dimensional crystals database, as copied in the data set Massive Atomic Diversity"}, "ground_state": {"method": "r²SCAN+rVV10", "program": "dft", "energy_above_hull_meV_per_atom": 0, "band_gap_eV": 0.0, "band_gap_with_spin_orbit_eV": 0.0, "magnetic_order": "ferromagnetic", "kind_of_order_is_decided_in_this_method": false}, "notes_on_the_results": {"notes": ["At their nearest, the two edges' k-points lie 0.19 Å⁻¹ apart.", "Both edges belong to the minority spin.", "The remaining notes are on the crystal's structure and ground state.", "The magnetic order is undecided, since a rougher run with opposed spins, which are slight within the atomic spheres, ended near or below parallel spins and wasn't followed up."]}, "run_times": {"this_property": ["HSE06 single point with band energies, 3 runs (20 atoms, 3×3×3 k-mesh, spin-polarised): from 84 s (bands at 3 k-points) to 2.0 min (bands at 5 k-points) on 32 vCPUs (AMD EPYC), summing to 5.0 min.", "PBEsol+U single point (20 atoms, 4 k-points, spin-polarised): 20 s on 4 vCPUs (AMD EPYC).", "HSE06 single point (20 atoms, 3×3×3 k-mesh, spin-polarised): 49 s on 32 vCPUs (AMD EPYC).", "Together these used 3.1 vCPU-hours."]}}